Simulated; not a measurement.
{"material": "amorphous Si₄₆Zr₂₄Al₁₉B₁₁ oxynitride with 24% N", "family": "silicate glasses and oxynitrides", "design": {"base": "Si", "second": "Al", "second_percent": 19, "third": "B", "third_percent": 11, "fourth": "Zr", "fourth_percent": 24, "nitrogen": 24}, "nominal_atomic_percent": {"Al": 7.16, "B": 4.15, "N": 14.95, "O": 47.34, "Si": 17.35, "Zr": 9.05}, "method": "One cell of this glass, which learned potentials quenched from the melt and DFT then relaxed. One cell's values scatter about the glass's. Springs kept the hot anions from pairing. So fast a quench leaves more disorder than a real glass has, and the composition may really crystallise or unmix. VASP then calculated the cells in r²SCAN+rVV10 at one k-point, without spin. A cell counts as relaxed if no force is over 0.15 eV/Å. A learned potential proposes how the ions follow a strain or a field, and directions in which it slides are pinned. That can leave one cell's modulus a fifth too high. The moduli are Voigt's averages, an upper bound. Neighbours are counted within 1.32 times the cation's usual distance to its three nearest anions, and their means are over the cations. The mean bond length averages each kind of bond's median. The formation energy is from the elements' crystals and molecules, whose runs had their own cutoff and k-meshes, with no correction. The electrons' responses are plain r²SCAN's. The spectrum is of independent electrons on a finer mesh, with the empty bands raised by HSE06's shift. Tauc's line is fitted where α is 30,000 to 200,000 per cm, and no gap is given where it ends well below the cells' lowest transitions. The index is at 633 nm, from ε∞ in a finite field, with that spectrum's dispersion.", "check_against_measurements": {"summary": "Against measurements on dense films and bulk glasses of oxides and oxynitrides, this method's mean error, and its root-mean-square error in a change, were: density 1% low and 5% (45 cases); Young's modulus 18% low and 21% (29 cases); index 1% high and 3% (34 cases); dielectric constant κ 3% low and 37% (76 cases); Tauc gap 13% low and 23% (31 cases, and 1 with no value). Over amorphous materials of all sorts, they were 1% high and 2% for 50 bond lengths, and 1% high and 13% for 53 coordination numbers. No formation energy or thermal conductivity was compared.", "properties": {"density": {"bar": "met", "least_change_taken_as_resolved": "12%"}, "Young's modulus": {"bar": "missed, with an error in a change of 21% (23% among films), against a bar of 11% and 64% for predicting no change", "least_change_taken_as_resolved": "26%"}, "refractive index": {"bar": "missed, with an error in a change of 4.1% among films, against a bar of 3.5% and 19% for predicting no change", "least_change_taken_as_resolved": "7%"}, "dielectric constant κ": {"bar": "missed, with an error in a change of 37% (45% among films), against a bar of 15% and 90% for predicting no change", "least_change_taken_as_resolved": "45%"}, "Tauc gap": {"bar": "missed, with an error in a change of 23%, against a bar of 9% and 39% for predicting no change", "least_change_taken_as_resolved": "26%"}, "mean bond length": {"bar": "missed, with an error in a change of 2.7% among films, against a bar of 2% and 22% for predicting no change", "least_change_taken_as_resolved": "4%"}, "mean coordination number": {"bar": "missed, with an error in a change of 13% (15% among films), against a bar of 10% and 69% for predicting no change", "least_change_taken_as_resolved": "17%"}}}, "caution": "Some of these results are doubtful; see the notes after them.", "atoms_in_the_cell": {"Al": 7, "B": 4, "N": 15, "O": 46, "Si": 17, "Zr": 9}, "density_g_per_cm3": 3.3, "youngs_modulus_gpa": 100.444, "mean_coordination": 4.27, "mean_bond_length_angstrom": 1.816, "formation_energy_ev_per_atom": -2.566, "static_dielectric_constant": 8.166, "refractive_index": 1.838, "tauc_gap_ev": 3.897, "bulk_modulus_gpa": 73.546, "shear_modulus_gpa": 39.471, "electronic_dielectric_constant": 3.279, "hse06_gap_between_levels_at_gamma_ev": 4.073, "failures": [], "structure_from_the_learned_potential": {"cubic_cell_side_angstrom": 10.775, "positions_angstrom": {"Al": [[8.812, 10.44, 3.885], [8.11, 1.926, 9.428], [3.85, 9.413, 9.322], [9.759, 6.229, 7.808], [1.189, 8.007, 3.927], [1.025, 6.343, 10.205], [7.649, 5.857, 5.478]], "B": [[3.95, 2.963, 10.717], [3.152, 3.662, 3.727], [3.295, 2.145, 1.891], [2.533, 7.526, 6.026]], "N": [[2.719, 2.585, 0.598], [7.465, 2.329, 0.466], [7.094, 8.323, 8.83], [2.769, 6.38, 6.639], [1.062, 9.239, 2.585], [0.66, 7.244, 8.511], [9.974, 3.153, 2.061], [8.213, 4.745, 1.151], [4.792, 4.099, 0.124], [7.201, 10.144, 6.907], [7.695, 0.252, 9.629], [6.413, 4.494, 5.263], [2.493, 2.495, 3.127], [9.044, 9.714, 2.24], [2.876, 10.024, 10.709]], "O": [[8.663, 5.614, 4.105], [10.324, 0.643, 3.462], [0.28, 0.46, 0.868], [7.04, 10.404, 4.261], [4.42, 3.829, 7.699], [6.009, 6.063, 9.767], [2.348, 5.449, 9.23], [10.753, 5.152, 0.026], [4.52, 1.518, 1.784], [1.45, 1.369, 8.543], [9.412, 8.053, 7.208], [7.002, 7.997, 2.873], [3.436, 9.612, 7.664], [4.378, 7.714, 9.299], [9.721, 8.877, 9.575], [4.383, 1.995, 9.735], [3.316, 3.904, 5.038], [4.233, 9.196, 2.897], [6.294, 1.822, 5.418], [0.114, 4.233, 4.691], [9.329, 2.747, 8.52], [4.702, 6.679, 4.331], [2.223, 8.542, 5.343], [10.639, 5.757, 2.472], [3.628, 4.638, 2.837], [2.417, 0.598, 6.15], [0.432, 10.036, 7.53], [5.377, 10.277, 9.357], [8.824, 6.339, 9.289], [0.391, 5.003, 7.485], [2.236, 7.123, 0.357], [8.746, 5.284, 6.765], [0.107, 6.946, 4.764], [9.32, 9.614, 5.29], [2.413, 7.014, 3.118], [6.624, 2.868, 8.728], [0.226, 1.761, 6.172], [4.441, 6.777, 1.608], [7.369, 7.676, 5.593], [8.096, 7.794, 0.558], [4.883, 10.3, 5.52], [6.531, 9.899, 1.27], [8.629, 2.772, 5.384], [4.766, 1.196, 7.369], [5.595, 6.551, 7.195], [7.351, 2.763, 3.151]], "Si": [[5.068, 2.507, 8.295], [8.439, 7.827, 9.782], [7.154, 3.068, 4.76], [6.4, 0.247, 5.64], [10.603, 8.725, 8.213], [1.671, 5.972, 7.827], [8.277, 8.863, 6.238], [7.717, 8.858, 1.702], [3.814, 0.035, 6.693], [3.814, 6.225, 3.017], [6.87, 10.024, 8.636], [1.09, 0.742, 7.098], [5.823, 7.211, 8.616], [8.231, 3.109, 1.816], [10.244, 5.651, 4.052], [9.944, 4.781, 1.361], [10.621, 10.316, 2.133]], "Zr": [[4.644, 5.027, 6.091], [2.783, 8.724, 1.579], [6.844, 4.327, 10.465], [9.878, 3.399, 6.767], [0.442, 2.509, 3.631], [5.604, 8.572, 4.052], [5.995, 0.717, 0.357], [4.003, 5.968, 10.577], [1.796, 0.968, 10.468]]}}, "structure_relaxed_by_dft": {"cubic_cell_side_angstrom": 10.761, "positions_angstrom": {"Al": [[8.81, 10.423, 3.877], [8.112, 1.914, 9.425], [3.846, 9.415, 9.312], [9.741, 6.222, 7.801], [1.188, 8.005, 3.927], [1.022, 6.324, 10.205], [7.635, 5.855, 5.457]], "B": [[3.966, 2.967, 10.718], [3.131, 3.652, 3.74], [3.29, 2.158, 1.905], [2.541, 7.533, 6.025]], "N": [[2.728, 2.606, 0.611], [7.455, 2.325, 0.459], [7.085, 8.306, 8.814], [2.769, 6.387, 6.643], [1.062, 9.234, 2.582], [0.669, 7.236, 8.511], [9.961, 3.14, 2.085], [8.214, 4.731, 1.151], [4.819, 4.096, 0.114], [7.201, 10.131, 6.892], [7.7, 0.242, 9.626], [6.395, 4.501, 5.249], [2.487, 2.482, 3.138], [9.028, 9.706, 2.225], [2.877, 10.042, 10.697]], "O": [[8.655, 5.614, 4.094], [10.311, 0.638, 3.459], [0.289, 0.477, 0.865], [7.047, 10.399, 4.249], [4.413, 3.831, 7.702], [5.996, 6.026, 9.708], [2.345, 5.428, 9.222], [0.005, 5.1, 0.028], [4.524, 1.536, 1.791], [1.486, 1.383, 8.497], [9.405, 8.037, 7.202], [6.995, 7.984, 2.888], [3.437, 9.59, 7.647], [4.377, 7.717, 9.308], [9.703, 8.859, 9.57], [4.38, 1.986, 9.73], [3.273, 3.906, 5.056], [4.23, 9.174, 2.899], [6.26, 1.825, 5.402], [0.104, 4.227, 4.702], [9.318, 2.767, 8.521], [4.68, 6.672, 4.337], [2.232, 8.543, 5.328], [10.642, 5.742, 2.47], [3.621, 4.627, 2.849], [2.408, 0.578, 6.109], [0.422, 10.031, 7.523], [5.379, 10.267, 9.339], [8.809, 6.312, 9.287], [0.385, 5.002, 7.469], [2.231, 7.114, 0.362], [8.724, 5.281, 6.755], [0.117, 6.937, 4.774], [9.325, 9.591, 5.277], [2.398, 7.007, 3.112], [6.622, 2.844, 8.707], [0.209, 1.751, 6.146], [4.44, 6.762, 1.605], [7.361, 7.663, 5.589], [8.069, 7.77, 0.562], [4.888, 10.28, 5.513], [6.506, 9.875, 1.264], [8.599, 2.766, 5.382], [4.744, 1.197, 7.355], [5.562, 6.572, 7.162], [7.325, 2.766, 3.143]], "Si": [[5.059, 2.5, 8.292], [8.42, 7.807, 9.775], [7.127, 3.069, 4.749], [6.403, 0.252, 5.628], [10.595, 8.71, 8.212], [1.671, 5.964, 7.819], [8.272, 8.851, 6.227], [7.697, 8.843, 1.704], [3.808, 0.031, 6.671], [3.8, 6.219, 3.016], [6.875, 10.013, 8.624], [1.089, 0.738, 7.067], [5.81, 7.206, 8.594], [8.222, 3.099, 1.816], [10.239, 5.642, 4.051], [9.94, 4.756, 1.366], [10.606, 10.307, 2.118]], "Zr": [[4.624, 5.02, 6.087], [2.78, 8.733, 1.569], [6.873, 4.332, 10.421], [9.86, 3.406, 6.755], [0.442, 2.491, 3.658], [5.596, 8.556, 4.07], [5.974, 0.718, 0.358], [3.995, 5.962, 10.559], [1.788, 1.008, 10.44]]}}, "notes_on_the_results": {"known_limit": "Over the 6 cells of amorphous Si₄₆Zr₂₄Al₁₉B₁₁ oxynitride with 24% N, 2 of the 25 B atoms have only two neighbours. The learned potential's fast quench often leaves such atoms, so boron's coordination here, and the properties that depend on it, needn't be a real glass's."}, "run_times": ["melt and quench on the learned potential PET-MAD-S 1.6 (with VASP's single points, to correct its pressure), 6 runs (98 to 103 atoms): 3,512 to 10,738 s each on 4 vCPUs (AMD EPYC, Intel Xeon).", "r²SCAN+rVV10 relaxation in VASP, 6 runs (98 to 103 atoms): 204 to 674 s each on 16 vCPUs (AMD EPYC, Intel Xeon).", "r²SCAN response to a field in VASP, 4 runs (98 to 103 atoms): 1,455 to 2,195 s each on 16 vCPUs (AMD EPYC).", "r²SCAN+rVV10 force constants in VASP, 4 runs (98 to 103 atoms): 312 to 680 s each on 16 vCPUs (AMD EPYC, Intel Xeon).", "r²SCAN+rVV10 elastic constants in VASP, 5 runs (98 to 103 atoms): 569 to 927 s each on 16 vCPUs (AMD EPYC, Intel Xeon).", "HSE06 levels in VASP, 4 runs (98 to 103 atoms): 177 to 308 s each on 16 vCPUs (AMD EPYC).", "r²SCAN optical spectrum in VASP, 4 runs (98 to 103 atoms): 509 to 695 s each on 16 vCPUs (AMD EPYC).", "r²SCAN+rVV10 elastic constants in VASP, with no result: 480 s on 16 vCPUs (Intel Xeon)."]}